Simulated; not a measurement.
{"what": "The least recoil energy that knocks SiF off a surface, as in sputtering and in the ion step of plasma atomic layer etching", "surface": "Si(111), with one Cl on each top Si atom, then modified (Cl replaced by F: 9 in the cell, or 7.8 per nm²)", "kick": "It's given to the group SiF, led by its Si, along the outward normal. All its atoms get the same velocity, whereas a real collision usually hits one. Of a recoil of the Si alone, only 60% would be the motion of the group as a whole, so its threshold could be quite different.", "series": "Other records change the material, its ending, the modifier, its coverage, the kicked atoms or the angle.", "method": "Born–Oppenheimer molecular dynamics in plane-wave PAW DFT, with r²SCAN in VASP, a cutoff of 400 eV and no dipole correction. It has a shifted 2×2 mesh, Gaussian smearing of 0.08 eV, whose free energy it follows, and the PAW files F, H and Si.", "search": "The kicked atoms are given one common velocity, and the rest start still, at 0 K. Velocity Verlet moves them on VASP's forces, with no thermostat and a time step that keeps each move under about 0.1 Å. As bonds stretch, the electrons are solved again from spin-polarised starts, and a lower state is taken. A trial near the threshold then goes back to about where that state became the lower. The energy that it still gains is added to the outward motion of the kicked atoms and their ligands. A trial ends once the leading atom has turned back, or has come clear, with whatever it carries, by 2.5 Å more than the covalent radii's sum and at least 4 Å, or by 0.8 Å less once it's over the whole slab and pulled by under 0.2 eV/Å. One that does neither in 1.6 ps or 700 steps, or that nears the slab's next image, counts as not leaving. One that is clear counts as leaving if it has energy to spare. That is its kinetic energy along the normal, less the binding that remains and the numerical drift of the total energy, of which a hot molecule, or one with atoms that weren't kicked, is charged only its rise's share. The binding comes from the slab and the fragment calculated apart, each neutral and as it stands. Kicks are tried until one that takes it off and one that doesn't lie within 6%. That assumes that a stronger kick never does less, which can fail where the atom runs into others or can take them with it. Where that seemed likely, a weaker kick was tried too.", "limits": "This is one site and one direction, and counts only the first flight. What leaves is taken to be neutral, and the electrons stay in their lowest state that was found. Their total spin is free to change, which a real flight may be too quick for, and would then cost more. There are no vibrations, which would spread the threshold, and no spin–orbit coupling, which would lower it for a heavy open-shell atom. It isn't the ion energy at which sputtering begins, since an ion passes on only part of its energy, and that has to be turned outwards.", "check_against_measurements": "Three thresholds in r²SCAN were checked against electron-beam damage. A threshold's largest part is the energy to free an atom, which was checked by 24 elements' cohesive energies, without zero-point or spin–orbit terms. In r²SCAN those are a mean of 0.36 eV (6%) off, and the differences between elements 0.51 eV (25%), of which 94% have the right sign. The three thresholds meet the marks that were set beforehand, but those differences miss theirs, of 20%, so a comparison between elemental solids is rough. Si's own cohesive energy is 4.67 eV, 0.2% over its sublimation enthalpy at 298 K (CODATA, 1989). Its bonds to other elements weren't checked.", "slab": "F₉H₉Si₅₄, over 115 Å². The slab was cut from the bulk crystal, with 3 bilayers and an H-capped back. The lowest bilayer and its H are held. The modified layer is the lowest, in r²SCAN+rVV10 in our DFT code, of those that learned potentials proposed after 17,169 trial structures. A plasma leaves a layer that is less ordered, and often thicker. Its lattice is r²SCAN+rVV10's, from our DFT code. Its free atoms were relaxed in r²SCAN in VASP, to a largest force of 0.03 eV/Å.", "threshold_in_r²SCAN": {"eV": 7.3, "between_eV": [7.189, 7.584], "found": "where the spare energy vanishes, by interpolation", "the_Si_leaves_just_above_it_as": "SiF", "ratio_to_the_frozen_removal_energy": 1.2}, "the_kicked_atoms": {"about": "In r²SCAN, before the kick. Bonds are judged by distance, up to 1.25 times the covalent radii's sum, but none is counted between a compound's cations, and only one for an H on a non-metal. Bader's charges scatter by about 0.1 e between like atoms, and divide a bond between the host's own atoms unreliably.", "kicked_mass_Da": 47.1, "depth_of_the_Si_under_the_highest_atom_Å": 1.61, "bonds_to_the_rest_Å": {"Si–Si": [2.34, 2.34, 2.34]}, "bonds_within_the_group_Å": {"Si–F": [1.61]}, "Bader_charges_e": {"the_kicked_Si": 0.78, "the_whole_group": -0.06, "mean_of_the_atoms_that_hold_it": {"Si": 0.06}}, "the_slab's_gap_on_these_k_points_eV": 1.34}, "frozen_removal_energy": {"about": "The energy to take the kicked atoms far away with every atom frozen, theirs and the slab's, as single points on the r²SCAN structure. The slab and the free atoms are each neutral, and each the lowest that a few starting spins led to. The other methods start from r²SCAN's electronic states, and only rVV10 has long-range dispersion. Nothing relaxes, so it's more than a desorption energy.", "eV": {"r²SCAN": 6.08, "r²SCAN+rVV10": 6.26, "PBEsol": 5.89, "RPBE": 5.19, "HSE06": 6.21}, "the_methods": "agree that it costs energy", "spread_eV": 1.07, "spread_%_of_r²SCAN's": 17.6, "moments_in_r²SCAN_μB": {"free SiF": 1, "the slab that is left": 0.0}, "note": "A level of the slab's is partly filled, by the smearing or at only some k-points, so its moment isn't an isolated vacancy's."}, "trials_in_r²SCAN": [{"kick_eV": 7.189, "outcome": "SiF comes clear, but would fall back", "after_fs": 156, "steps_calculated": 55, "highest_rise_of_the_group's_centre_Å": 3.61, "kinetic_energy_along_the_normal_eV": 0.3, "binding_that_remains_eV": 0.36, "spare_eV": -0.14, "gained_by_changes_of_spin_state_eV": 0.04, "drift_of_the_total_energy_%_of_the_kick": 1.4}, {"kick_eV": 7.584, "outcome": "SiF leaves", "after_fs": 135, "steps_calculated": 59, "highest_rise_of_the_group's_centre_Å": 3.86, "kinetic_energy_along_the_normal_eV": 0.82, "binding_that_remains_eV": 0.38, "spare_eV": 0.35, "gained_by_changes_of_spin_state_eV": 0.03, "drift_of_the_total_energy_%_of_the_kick": 1.2}, {"kick_eV": 8.812, "outcome": "SiF leaves", "after_fs": 95, "steps_calculated": 51, "highest_rise_of_the_group's_centre_Å": 3.72, "kinetic_energy_along_the_normal_eV": 2.28, "binding_that_remains_eV": 0.44, "spare_eV": 1.76, "gained_by_changes_of_spin_state_eV": 0.05, "drift_of_the_total_energy_%_of_the_kick": 0.9}], "the_slowest_flight_that_left": {"about": "In r²SCAN, after the kick of 7.584 eV. The rise, the kinetic energy and the pull are along the normal, for the centre of mass of the kicked atoms with any ligands that hung on them, less any that have broken away. Their moment is that within the PAW spheres, which hold only part of it.", "columns": ["fs", "rise_Å", "kinetic_energy_eV", "the_cell's_potential_energy_eV", "pull_back_eV_per_Å", "moment_μB"], "rows": [[9.47, 0.52, 6.67, 0.9, 3.39, 0.0], [20.12, 1.03, 4.55, 2.81, 4.57, 0.0], [33.9, 1.54, 2.53, 4.58, 2.23, 0.2], [50.61, 2.03, 1.87, 5.16, 0.81, 0.08], [69.39, 2.52, 1.43, 5.58, 0.91, 0.1], [92.28, 3.03, 1.08, 6.38, 0.49, 0.17], [118.43, 3.55, 0.89, 6.23, 0.28, 0.22]], "hardest_pull_eV_per_Å": 4.63, "at_a_rise_of_Å": 1.11, "as_SiF_comes_clear": {"angle_from_the_normal_deg": 1, "kinetic_energy_of_its_sideways_motion_eV": 0.0, "kinetic_energy_of_its_rotation_and_vibration_eV": 0.03, "kinetic_energy_of_the_slab_eV": 0.7, "largest_move_of_an_atom_of_the_slab_Å": 0.36}}, "tests_of_the_method": {"The frozen removal energy in r²SCAN on a Γ-centred 3×3 mesh": {"eV": 6.08, "difference_eV": 0.0, "difference_%": 0.0}}, "structure": {"about": "In Å, with atoms counted from 0.", "cell": [[11.531, 0.0, 0.0], [-5.766, 9.986, 0.0], [0.0, 0.0, 24.1]], "symbols": ["Si", "Si", "Si", "Si", "Si", "Si", "Si", "Si", "Si", "Si", "Si", "Si", "Si", "Si", "Si", "Si", "Si", "Si", "H", "H", "H", "H", "H", "H", "H", "H", "H", "Si", "Si", "Si", "Si", "Si", "Si", "Si", "Si", "Si", "Si", "Si", "Si", "Si", "Si", "Si", "Si", "Si", "Si", "Si", "Si", "Si", "Si", "Si", "Si", "Si", "Si", "Si", "Si", "Si", "Si", "Si", "Si", "Si", "Si", "Si", "Si", "F", "F", "F", "F", "F", "F", "F", "F", "F"], "positions": [[1.922, 7.767, 3.495], [5.766, 1.11, 3.495], [3.844, 4.438, 3.495], [5.766, 7.767, 3.495], [9.609, 1.11, 3.495], [7.687, 4.438, 3.495], [-1.922, 7.767, 3.495], [1.922, 1.11, 3.495], [0.0, 4.438, 3.495], [0.0, 6.658, 4.28], [3.844, 0.0, 4.28], [1.922, 3.329, 4.28], [3.844, 6.658, 4.28], [7.687, 0.0, 4.28], [5.766, 3.329, 4.28], [-3.844, 6.658, 4.28], [0.0, 0.0, 4.28], [-1.922, 3.329, 4.28], [1.922, 7.767, 2.0], [5.765, 1.11, 2.0], [3.843, 4.438, 2.0], [5.765, 7.767, 2.0], [9.609, 1.11, 2.0], [7.687, 4.438, 2.0], [-1.922, 7.767, 2.0], [1.922, 1.11, 2.0], [0.0, 4.438, 2.0], [3.843, 6.659, 6.628], [7.686, 0.001, 6.628], [5.765, 3.33, 6.628], [-3.845, 6.659, 6.628], [-0.001, 0.001, 6.628], [-1.923, 3.33, 6.628], [-0.001, 6.658, 6.627], [3.843, 0.001, 6.628], [1.921, 3.33, 6.628], [1.922, 5.549, 7.412], [0.0, 8.878, 7.412], [3.843, 2.22, 7.412], [5.765, 5.549, 7.412], [3.843, 8.877, 7.412], [7.687, 2.22, 7.412], [-1.923, 5.549, 7.412], [-3.844, 8.877, 7.412], [0.0, 2.22, 7.412], [5.765, 5.548, 9.768], [3.843, 8.877, 9.767], [7.687, 2.219, 9.768], [-1.922, 5.548, 9.766], [-3.844, 8.877, 9.767], [0.0, 2.219, 9.767], [1.921, 5.548, 9.766], [0.0, 8.877, 9.766], [3.843, 2.219, 9.768], [3.843, 4.438, 10.521], [1.922, 7.767, 10.52], [5.765, 1.109, 10.521], [7.688, 4.439, 10.521], [5.765, 7.767, 10.52], [9.609, 1.11, 10.52], [0.0, 4.438, 10.52], [-1.922, 7.767, 10.52], [1.922, 1.11, 10.52], [7.687, 4.439, 12.131], [0.0, 4.439, 12.131], [-1.922, 7.768, 12.131], [-5.766, 7.768, 12.131], [1.921, 1.11, 12.131], [5.765, 1.111, 12.131], [1.922, 7.768, 12.131], [9.609, 1.11, 12.132], [3.844, 4.438, 12.131]], "held_atoms": [0, 1, 2, 3, 4, 5, 6, 7, 8, 9, 10, 11, 12, 13, 14, 15, 16, 17, 18, 19, 20, 21, 22, 23, 24, 25, 26], "kicked_atoms": [54, 71], "direction_of_the_kick": [0, 0, 1], "moves_of_over_0.2_Å_by_the_end_of_the_trial_at_7.584_eV": {"Si 45": [-0.25, -0.09, 0.24], "Si 51": [0.24, -0.14, 0.21], "Si 53": [-0.05, 0.26, 0.24], "Si 54": [-0.12, 0.06, 3.88], "F 71": [0.05, -0.04, 3.83]}}, "run_times": ["r²SCAN relaxation in VASP (72 atoms): 271 s on 32 vCPUs (Intel Xeon).", "single point in VASP (r²SCAN), 7 runs (70 to 72 atoms): 76 to 430 s each on 32 vCPUs (AMD EPYC, Intel Xeon).", "single points of a free atom or molecule in VASP, in several spin states (r²SCAN), 4 runs (2 atoms): 37 to 43 s each on 16 vCPUs (AMD EPYC, Intel Xeon).", "a leg of a r²SCAN trajectory in VASP, 3 runs (72 atoms): 4,197 to 4,566 s each on 32 vCPUs (AMD EPYC).", "single points in VASP (r²SCAN, r²SCAN+rVV10, PBEsol, RPBE), 2 runs (70 to 72 atoms): 114 to 187 s each on 32 vCPUs (AMD EPYC, Intel Xeon).", "single points of a free atom or molecule in VASP, in several spin states (r²SCAN, r²SCAN+rVV10, PBEsol, RPBE) (2 atoms): 51 s on 16 vCPUs (AMD EPYC).", "r²SCAN single point in VASP, with Bader's charges by critic2 (72 atoms): 99 s on 32 vCPUs (AMD EPYC).", "single points in VASP (r²SCAN, HSE06), 2 runs (70 to 72 atoms): 743 to 856 s each on 32 vCPUs (AMD EPYC).", "single points of a free atom or molecule in VASP, in several spin states (r²SCAN, HSE06) (2 atoms): 48 s on 16 vCPUs (AMD EPYC)."]}